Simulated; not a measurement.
{"formula": "ScPt2In", "space_group": "Fm-3m", "property": "surface energy and work function", "of": {"face": "(1 1 1)", "terminations": ["In, with Pt at 0.94 Å beneath it as cut", "Pt, with Sc at 0.95 Å beneath it as cut"]}, "method": {"name": "r²SCAN on a slab", "program": "dft", "known_error": "In our r²SCAN tests, work functions were 0.2 eV too low on average and up to 0.7 (37 faces of 16 crystals), and five elements' mean surface energies within 21% of measurement; compounds' are untested."}, "notes": ["The surface stress is rough: in our test on one face of a metal, it went from 0.8 to 1.9 N/m with the mesh and the thickness.", "The cut breaks 21.5 Pt–In (2.84 Å), 16.2 Pt–Pt (3.27 Å), 16.2 Sc–In (3.27 Å) and 10.8 Sc–Pt (2.84 Å) bonds per nm², for the two new faces together.", "The slab's two sides differ, so its energy and stress are their means, and any pair of numbers is in the order of the terminations.", "The slab is bare and stoichiometric. A learned potential (PET-OMat) chose its cut and starting positions, from which r²SCAN relaxed it, with its middle held. A reconstruction may have been missed, and no other thickness was tried.", "The values leave out spin–orbit coupling.", "The remaining notes are on the crystal's structure and ground state.", "A real form can lie above another if it is made at high pressure or temperature. DFT can also misrank two forms, as r²SCAN puts rutile above anatase, and hcp Co above bcc."], "values": {"mean_surface_energy_J_per_m2": 1.42, "work_function_eV": [4.23, 4.49], "mean_tensile_surface_stress_averaged_over_directions_N_per_m": 1.7, "outer_atoms_move_out_from_slab_middle_A": [{"In": -0.05}, {"Pt": -0.33}]}, "structure": {"cell": {"a": 6.547}, "sites": [["Sc", "4a", 0, 0, 0], ["Pt", "8c", 0.25, 0.25, 0.25], ["In", "4b", 0.5, 0.5, 0.5]], "relaxed_in": "r²SCAN", "starting_structure": "a calculated one from the Materials Project", "slab": {"atoms": 16, "thickness_A": 15.1, "surface_cell": {"a": 4.63, "b": 4.63, "gamma": 120.0}}}, "ground_state": {"method": "r²SCAN", "program": "dft", "energy_above_hull_meV_per_atom": 12, "magnetic_order": "none"}, "notes_on_the_results": {"notes": ["Another cut of this face gives 1.36 J/m².", "The remaining notes are on the crystal's structure and ground state.", "The crystal lies 12 meV per atom above another structure of this formula, one from our own calculations in space group Pmma."]}, "run_times": {"this_property": ["The learned potential PET-OMat, first guess at the structure, which DFT may not use (4 atoms): 10 s on 4 vCPUs (AMD EPYC).", "The learned potential PET-OMat, screening and relaxations of candidate slabs, 3 runs (at most 112 atoms): from 27 s (1 face) to 1.7 min (8 faces) on 16 vCPUs (AMD EPYC), summing to 2.8 min.", "r²SCAN relaxation in a fixed cell (28 atoms, 48 k-points, cell with vacuum, 4 steps): 2.0 min on 4 vCPUs (Intel Xeon 6975P-C).", "r²SCAN relaxation in a fixed cell, 3 runs (64 k-points, cell with vacuum): from 14 s (16 atoms, 4 steps) to 18 s (20 atoms, 5 steps) on 16 vCPUs, summing to 48 s.", "r²SCAN relaxation in a fixed cell (32 atoms, 40 k-points, cell with vacuum, 8 steps): 5 s on one H100 GPU.", "r²SCAN single point, 7 runs: from 57 s (4 atoms, 2,592 k-points) to 4.5 min (32 atoms, 84 k-points, cell with vacuum) on 4 vCPUs, summing to 14 min.", "r²SCAN single point, 2 runs (20 atoms, 144 k-points, cell with vacuum): 14 to 21 s each on 16 vCPUs (AMD EPYC).", "Together these used 2.2 vCPU-hours and 5 s of an H100.", "These runs were for 5 cuts of its faces together."]}}